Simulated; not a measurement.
{"formula": "BaRuGa3", "space_group": "Pm-3m", "property": "relaxed structure and formation energy", "method": {"name": "r²SCAN", "program": "dft", "known_error": "On alloys and other crystals with few anions or none in our tests, it missed measured formation enthalpies by 0.05 eV per atom and volumes by 1.5% on average. Its competing phases and elements may have used one too. Put on one zero, their energies agreed within 0.13 meV per atom in nine of ten, but about one magnetic run in fifty ended in another state."}, "notes": ["A learned potential took the relaxation's first steps, and DFT finished it. No distortion of lower symmetry was looked for, except any that an order of spins or orbitals brings, so the crystal may be unstable against one.", "The hull is built from a list of measured and predicted phases of these elements, in the same method. Most of those were relaxed by a learned potential and then loosely by DFT, which in a few left the potential's cell as it was.", "In our tests the cohesive energies of 22 transition metals missed by 0.4 eV per atom on average, and a compound carries its elements' errors in proportion.", "The states at the Fermi level are averaged over about 0.1 eV.", "The formation energy is relative to bcc Ba, hcp Ru and α-Ga.", "Our list of phases has no other structure of this formula, so none was compared."], "values": {"formation_energy_eV_per_atom": -0.529, "energy_above_hull_meV_per_atom": 0, "cohesive_energy_eV_per_atom": 3.9, "band_gap_eV": 0.0, "states_at_fermi_level_per_eV_per_atom": 0.56, "unenhanced_sommerfeld_coefficient_mJ_per_K2_per_mol_of_atoms": 1.32, "density_g_per_cm3": 6.58, "volume_Å3_per_atom": 22.58, "magnetic_order": "none", "dimensions_of_bonding": 3, "is_polar": false, "nearest_neighbours_Å": {"Ru–Ga": 2.42, "Ba–Ga": 3.42}, "neighbours": {"Ba": "12 Ga at 3.42 Å [cuboctahedron]", "Ru": "6 Ga at 2.42 Å [octahedron]", "Ga": "2 Ru at 2.42 Å (180° apart), 4 Ba at 3.42 Å and 8 Ga at 3.42 Å"}, "lowest_mixture_of_other_formulas": [{"formula": "BaGa2", "space_group": "P6/mmm", "share_of_atoms": 0.6, "formation_energy_eV_per_atom": -0.577, "structure_is_from": "the Materials Project"}, {"formula": "RuGa2", "space_group": "Fddd", "share_of_atoms": 0.3, "formation_energy_eV_per_atom": -0.439, "structure_is_from": "the Materials Project"}, {"formula": "Ru", "share_of_atoms": 0.1}], "energy_above_that_mixture_meV_per_atom": -52}, "structure": {"cell": {"a": 4.833}, "sites": [["Ba", "1a", 0, 0, 0], ["Ru", "1b", 0.5, 0.5, 0.5], ["Ga", "3c", 0, 0.5, 0.5]], "relaxed_in": "r²SCAN", "before_relaxation": {"source": "a calculated one from the Alexandria database", "space_group": "Pm-3m", "cell": {"a": 4.874}, "sites": [["Ba", "1a", 0, 0, 0], ["Ru", "1b", 0.5, 0.5, 0.5], ["Ga", "3c", 0, 0.5, 0.5]]}}, "notes_on_the_results": {"notes": ["The relaxed crystal is itself among the listed phases, one from Alexandria.", "Weak moments appear on a coarse mesh of k-points, but not on the finest."]}, "run_times": {"relaxation_and_ground_state": ["The learned potential PET-MAD, first guess at the structure, which DFT may not use (5 atoms): 8 s on 4 vCPUs (Intel Xeon).", "r²SCAN single point, 13 runs: from 4 s (5 atoms, 250 k-points, light settings) to 16 s (5 atoms, 864 k-points, spin-polarised) on 4 vCPUs (AMD EPYC), summing to 2.1 min.", "r²SCAN relaxation (5 atoms, 500 k-points, spin-polarised, 4 steps): 16 s on 4 vCPUs (AMD EPYC).", "r²SCAN single point with band energies (5 atoms, 500 k-points, bands at 85 k-points): 9 s on 4 vCPUs (AMD EPYC).", "Together these used 11 vCPU-minutes."]}}